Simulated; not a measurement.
{"formula": "RhIrO4", "space_group": "Cmmm", "property": "magnetic ordering temperature, exchange couplings and magnons", "method": {"name": "r²SCAN linear response, with a classical Monte Carlo", "program": "The DFT code and UppASD 6.0.2"}, "notes": ["These values belong to the calculated collinear order, which may well not be the real one, and another order would have others.", "The spins are turned slightly, with all the electrons free to relax, and the energy is mapped on E = −Σ J e·e over pairs of unit vectors, so a positive J favours parallel spins.", "The model leaves out anisotropy, which can hold a collinear order against a small gain.", "The Curie–Weiss temperature is much rougher than an ordering temperature, and can have the wrong sign where couplings compete.", "A coupling's neighbours are the number of such pairs that an atom of its first site has, on average.", "The values leave out spin–orbit coupling.", "The remaining notes are on the crystal's structure and ground state.", "Without a U, r²SCAN can turn an insulating oxide or halide with moments into a metal.", "r²SCAN can give a metal moments that are too large, or that the real one lacks, and can choose the wrong order."], "caution": "Some of these results are doubtful; see the notes after them.", "structure": {"cell": {"a": 6.323, "b": 6.377, "c": 3.127}, "sites": [["Rh", "2a", 0, 0, 0], ["Ir", "2c", 0.5, 0, 0.5], ["O", "4h", 0.1956, 0, 0.5], ["O", "4i", 0, 0.31, 0]], "relaxed_in": "r²SCAN", "starting_structure": "a calculated one from the Open Quantum Materials Database"}, "values": {"neel_temperature_K": null, "mean_field_temperature_K": null, "curie_weiss_temperature_K": 19, "model_keeps_the_order": false, "magnon_bandwidth_meV": null, "mean_spins_with_what_they_induce_μB": {"Ir": 0.48}, "chief_couplings": [{"pair": "Ir–Ir", "distance_Å": 3.13, "neighbours": 2, "spins": "parallel", "J_meV": 0.38}, {"pair": "Ir–Ir", "distance_Å": 4.49, "neighbours": 4, "spins": "half opposed", "J_meV": 1.09}, {"pair": "Ir–Ir", "distance_Å": 5.47, "neighbours": 4, "spins": "parallel", "J_meV": -0.19}, {"pair": "Ir–Ir", "distance_Å": 5.47, "neighbours": 4, "spins": "opposed", "J_meV": -0.07}, {"pair": "Ir–Ir", "distance_Å": 6.25, "neighbours": 2, "spins": "parallel", "J_meV": 1.29}, {"pair": "Ir–Ir", "distance_Å": 7.05, "neighbours": 4, "spins": "opposed", "J_meV": -0.74}, {"pair": "Ir–Ir", "distance_Å": 7.1, "neighbours": 4, "spins": "opposed", "J_meV": -0.24}, {"pair": "Ir–Ir", "distance_Å": 10.01, "neighbours": 2, "spins": "parallel", "J_meV": 0.46}, {"pair": "Ir–Ir", "distance_Å": 10.01, "neighbours": 2, "spins": "opposed", "J_meV": 0.31}]}, "ground_state": {"method": "r²SCAN", "program": "dft", "energy_above_hull_meV_per_atom": 0, "magnetic_order": "antiferromagnetic", "kind_of_order_is_decided_in_this_method": false}, "notes_on_the_results": {"notes": ["No d or f shell in it has a moment of over 0.25 μB, so the model takes the atoms with the largest moments for its spins. Such moments needn't act as rigid spins, so its temperatures may be far off.", "An oxide or a halide without a gap is often a false metal, whose couplings can be far from the real crystal's.", "In this calculation it is a metal.", "All of one atom's couplings add up to: Ir +8.64 meV. In such a sum each counts as positive where it favours this order. The model fades them out between 12 and 24 Å, and each sum is of the faded ones, though the chief couplings are given whole. In the model, parallel spins lie 1.7 meV per spin above this order, with the structure held.", "Cooled in UppASD, the model ends in another collinear order, 2.6 meV per spin below this order. That gain is 38.3% of the cooled state's energy. In that state the Ir–Ir pairs at 4.49 Å that are opposed in this order have a mean cosine of +1.00, and the Ir–Ir pairs at 8.93 Å that are opposed in this order have a mean cosine of +1.00.", "In a classical Monte Carlo (UppASD) the cooled state orders at 47 K, against 53 K in mean field. Since that state isn't the collinear order that was calculated, neither of its temperatures is given as a value. Couplings from small turns may not hold so far from the calculated order, so they suggest only that turning some spins would lower it. Moments this small change their size as they turn, which the model leaves out, so the temperatures may be wrong by a factor of two or more.", "The response is on a k-mesh of 810 points, with a smearing of 0.1 eV.", "A metal's distant couplings converge slowly. In our test on 142 metals of up to 16 atoms, by the force theorem, a k-mesh 1.5 times as fine, with the couplings faded out by 36 Å, changed the mean-field temperature by a median 1%. It changed those stiffnesses and magnon speeds that we would give as values by a median 3%, and one in ten by over 14%, and it reversed the order's stability against small turns in 9 of the metals.", "The remaining notes are on the crystal's structure and ground state.", "The crystal's relaxation began in space group P2/m with 6 atoms in the primitive cell, and ended within 0.03 Å of the higher symmetry of space group Cmmm.", "The magnetic order is undecided, since the lowest states are too close to rank with confidence.", "Spin–orbit coupling takes the ground state's largest spin moment from 0.21 to 0.12 μB."]}, "run_times": {"this_property": ["r²SCAN single point (12 atoms, 120 k-points, spin-polarised, light settings): 27 s on 4 vCPUs (Intel Xeon).", "r²SCAN single point with exchange couplings (12 atoms, 810 k-points, spin-polarised): 22 min on 8 vCPUs (Intel Xeon).", "UppASD, classical Heisenberg Monte Carlo temperature scan with the model's ground state (2 spins and 918 couplings per cell, supercells of some thousands of spins): 7.2 min on 2 vCPUs (AMD EPYC).", "Together these used 3.1 vCPU-hours."]}}